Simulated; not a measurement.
{"formula": "WMn2Pd9", "space_group": "P4/mmm", "property": "Bader charges", "method": {"name": "r²SCAN, with Bader's analysis of the density", "program": "our DFT code", "known_error": "In our tests on over 100 crystals, our DFT code's and VASP's mean charges of an element differed by 0.01 e in the median, and by about 0.3 e at most, in perchlorates, where our DFT code's match a calculation with all the electrons."}, "notes": ["Sites are numbered by element in the order of the structure's list, and are given only where an element's atoms differ by 0.05 e or more.", "A Bader charge is not an oxidation state: in a salt it's usually smaller, and in an alloy it also counts how the atoms share the space.", "Our own script averages the atoms' charges, and gives any maximum of the density on a bond between two like atoms of a non-metal or metalloid to those atoms.", "Electrons between the atoms, as in an electride, count as an atom's unless the density has a maximum there.", "The values leave out spin–orbit coupling.", "The remaining notes are on the crystal's structure and ground state.", "r²SCAN can give a metal moments that are too large, or that the real one lacks, and can choose the wrong order."], "structure": {"cell": {"a": 3.892, "c": 11.808}, "sites": [["W", "1a", 0, 0, 0], ["Mn", "2g", 0, 0, 0.3384], ["Pd", "1c", 0.5, 0.5, 0], ["Pd", "2e", 0, 0.5, 0.5], ["Pd", "2h", 0.5, 0.5, 0.3297], ["Pd", "4i", 0, 0.5, 0.1599]], "relaxed_in": "r²SCAN", "starting_structure": "a calculated one from the Alexandria database"}, "values": {"mean_charges_e": {"W": 1.18, "Mn": 0.94, "Pd": -0.34}, "charges_of_unlike_sites_e": {"Pd1": -0.32, "Pd2": -0.36, "Pd3": -0.37, "Pd4": -0.33}, "mean_basin_volumes_Å3": {"W": 13.7, "Mn": 11.2, "Pd": 15.9}}, "ground_state": {"method": "r²SCAN", "program": "our DFT code", "energy_above_hull_meV_per_atom": 15, "magnetic_order": "antiferromagnetic"}, "run_times": {"this_property": ["Our DFT code, r²SCAN single point with Bader charges (24 atoms, 324 k-points, spin-polarised): 61 s on 16 vCPUs (AMD EPYC)."]}}